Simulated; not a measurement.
{"formula": "Sc6OsTe2", "space_group": "P-62m", "property": "optical response and colour of a metal", "method": {"name": "r²SCAN", "program": "dft", "known_error": "In our tests on 21 metals, its reflectance near 633 nm missed the measured one by 4 percentage points in the median, but by 19 to 28 in copper, TiN and AuAl₂, and in an earlier test by 38 in VN."}, "notes": ["The spectrum is that of independent particles, without local fields or spin–orbit coupling. The free electrons' damping isn't calculated, but taken as 0.1 eV. The transitions between bands are smeared by 0.1 eV, and their lifetimes, which would smooth peaks and dips, are left out.", "A reflectance is a flat surface's at normal incidence, and the colour is that of its mirror reflection in daylight. They and ε are means over polarisations. The film is free-standing and has that mean ε, and the sunlight is AM1.5G. The sphere is far smaller than the wavelength, and a value for a range is a mean over photon energy. The dip is the lowest clear local minimum from 390 to 750 nm, and its place is only rough.", "The lowest plasmon is taken as the first energy at which ε₁ rises through zero with an ε₂ under 2, or under 5 if that zero is sharp. The strongest peak of energy loss can lie far higher. Over 8 eV ε₁ often grazes zero, so the plasmon can be many eV wide, and another zero could have counted. Its energy hasn't been tested against measurement."], "values": {"unscreened_plasma_energy_of_free_electrons_eV": 1.76, "least_unscreened_plasma_energy_over_polarisations_eV": 1.56, "polarisation_of_plasmon_and_onset": "along c", "lowest_plasmon_eV": 15.34, "interband_onset_eV": null, "reflectance_percent": {"450 nm": 42, "550 nm": 40, "633 nm": 54, "650 nm": 56}, "permittivity_at_633_nm": {"ε1": -3.8, "ε2": 14}, "dip_in_reflectance": {"wavelength_nm": 520, "reflectance_percent": 35}, "interband_ε2": {"0.5 eV": 63, "0.75 eV": 29, "1 eV": 34, "1.25 eV": 23, "1.5 eV": 23, "2 eV": 13, "3 eV": 14, "5 eV": 8.1}, "plasmonic_quality_−ε1/ε2_at_633_nm": 0.27, "colour_CIELAB": {"L*": 71, "a*": 12, "b*": 2, "C*": 12}, "sunlight_absorbed_by_an_opaque_piece_percent": 48, "daylight_through_a_10_nm_film_percent": 40, "width_of_hyperbolic_range_eV": 0.0, "absorption_of_a_small_sphere_in_water_um2_per_um3": {"400 to 700 nm": 18, "700 to 1350 nm": 5.7}, "mean_interband_ε2_from_800_to_2500_nm": 32}, "structure": {"cell": {"a": 7.713, "c": 3.881}, "sites": [["Sc", "3f", 0.3832, 0, 0], ["Sc", "3g", 0.7619, 0, 0.5], ["Os", "1a", 0, 0, 0], ["Te", "2d", "1/3", "2/3", 0.5]], "relaxed_in": "r²SCAN", "starting_structure": "a measured one from the Crystallography Open Database"}, "ground_state": {"method": "r²SCAN", "program": "dft", "energy_above_hull_meV_per_atom": 0, "magnetic_order": "none"}, "notes_on_the_results": {"notes": ["The free electrons' plasma energy is 1.76 eV (1.6 across c and 2.1 along c). The plasmon is given for light polarised along c, where the crystal conducts best. That polarisation's ε₁ first rises through zero at 0.83 eV, but with an ε₂ of 23 that is too damped to count as a plasmon. The lowest zero that is sharp, or has little loss, is the plasmon at 15.34 eV.", "Up to 8 eV, the mean ε₂ of the transitions between bands has a local peak of 14 at 3.0 eV. For light polarised along c, the ε₂ of the transitions between bands is already over 1 at 0.3 eV, the lowest energy that is looked at, so no onset is given. A clear window, in which it stays under 1 just above the plasmon, is looked for only where the plasmon lies under 5 eV.", "Between 0.5 and 5 eV, a small sphere of it in water absorbs with its most prominent peak at 2.24 eV, where its cross-section for each volume is 23 μm² per μm³ and ε is −2.1 + 9.4i for the polarisation that absorbs most. By 5 eV that cross-section has risen further, to 57. The sphere's plasmon needs ε₁ near −3.5 and a small ε₂.", "From 4.55 eV to 5.34 eV, ε₁ is negative for one polarisation and positive for another, and that is the widest of several such stretches. But to count as hyperbolic it has to be larger in size than ε₂ in both, and no such range is 0.05 eV wide. Within that stretch it comes nearest at 5.24 eV, where ε is 1.1 + 9.2i across c and −1.1 + 7.6i along c."]}, "run_times": {"this_property": ["r²SCAN single point with independent-particle optics (9 atoms, 396 k-points, 92 empty bands): 47 min on 4 vCPUs (AMD EPYC)."]}}